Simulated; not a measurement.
{"kind": "a ferroelectric domain wall's energy and its barrier to moving", "material": "ZnS", "phase": "wurtzite (P6₃mc), whose non-polar parent has flat hexagonal layers. That phase is assumed, and needn't be the stable one, nor switch in practice", "condition": "a bulk crystal strained across its polar axis, by +2% in both directions, with c relaxed, as in a film", "wall": "180° wall on (10-10), the zigzag inversion boundary IDB*", "method": "Plane-wave PAW DFT at 0 K, with no applied field and no zero-point energy, in our DFT code, whose builds are named with the runs below. The main method is r²SCAN+rVV10, on whose forces the structures were relaxed. The periodic cell has 36 sites and two walls, and is 30 Å long. Its first two vectors are the single domain's, and its third was free, under that domain's own stress, so that the energies are enthalpies. The two domains were joined at a plane and relaxed, from 3 starts. The learned potential PET-MAD then relaxed 15 shaken or shifted copies of one wall, and found no other low form that passed our tests. The step is a climbing elastic band of 7 images, on which one wall moves by 3.35 Å to its next like place, everywhere at once. PET-MAD relaxed 4 starting paths, and DFT 1 of them, with steps that the potential proposed. All that was done again in r²SCAN and PBEsol, each from its own relaxed crystal. The values in LDA and HSE06 are single points on the main method's structures, stretched to each one's own lattice, which tend to agree better than separate relaxations would. Our DFT code's energies are on a 3×5×1 k-mesh through Γ, where the relaxations had it shifted, at a cutoff of 360 eV (300 in HSE06). Its search for lower electronic states was on for each of those points, which were closed shells, without spin. A real wall moves far more easily, by small nuclei and with the help of heat.", "numerical_checks": "In a few early wurtzites and PbTiO₃, VASP's wall energies and barriers on the same structures lay within 3% of these. In 19 walls a search three times as wide changed no energy by over 0.1%, and lowered no barrier by over 3.4 mJ/m² (7%). In short cells of 17 wurtzites and PbTiO₃ the RPA's wall energies lay 3 to 14% over r²SCAN's, and its barriers within 9%. In AgI, CuI and CuBr its energies were 25 to 290% higher, and its barriers up to 41%. In nine fluorites its energies lay within 3%, but for the Pbca wall's, which were about 10 mJ/m² (35 to 71%) lower, and its barriers were up to 54% higher. In longer cells GaN's values moved by under 1%, and the energy and barrier of PbTiO₃'s 90° wall by 1.5 and 11%.", "series": ["The 180° wall on (10-10), the zigzag inversion boundary IDB*, in bulk ZnS that is strained across its polar axis, changing the biaxial strain"], "lab_check": "No measured barrier or binding energy was found, nor any directly measured wall energy, so those are unchecked. The main method met five of six marks on walls' structure and gap, which were set beforehand. At GaN's (10-10) wall one domain's Ga layers lie 7.5 pm along c from the other's N layers, against a measured 8 ± 1 (7% less), and the wall expands by 4.7 pm, against 0 ± 4, which is the miss (1.7% of the planes' spacing; Labat et al., doi:10.1021/acsnano.5b03857). That plane is lower than (11-20), as is seen. The gap there is unchanged within 0.4%, where luminescence suggests a fall of 0.55% (arXiv:1607.04036). That met its mark only barely, so small changes of a gap shouldn't be trusted. In GaN with 31% Sc, the steps between facing columns are 2% larger for the metals, and 15% smaller for N, than those imaged in a film that its authors modelled at that share (arXiv:2312.08645).", "wall_energy_mJ_per_m2": {"r²SCAN+rVV10": 143.9, "r²SCAN": 130.3, "PBEsol": 130.9, "LDA": 151.0, "HSE06": 115.9}, "barrier_to_one_step_mJ_per_m2": {"r²SCAN+rVV10": 216.9, "r²SCAN": 213.6, "PBEsol": 220.9, "LDA": 239.3, "HSE06": 207.2}, "agreement": "The methods agree on the sign of the wall's energy, and span 23% of the largest value. The methods agree on the sign of the barrier, and span 13% of the largest value.", "frame": "The wall lies in the xy plane, with the domain A above it and B below, and a step moves it upwards, so that B grows. From the non-polar parent, A's cations are shifted against its anions towards +x, and B's towards −x, and at a 90° wall both towards +z as well. A row is a line of atoms along x.", "in_r²SCAN+rVV10": {"single_domain": {"lattice_Å": {"a": 3.867, "c": 6.152}, "tensile_stress_GPa": {"a": 3.1, "c": 0.0}, "change_of_polarisation_as_the_wall_passes_by_Berry_phases_µC_per_cm2": 122.0}, "expansion_across_the_wall_pm": 8, "offset_of_A's_cation_lattice_from_B's_along_x_and_y_pm": [102, 0], "rows_across_the_wall": {"columns": "element, height above the wall (Å), shift along x (Å) from the middle of its three anions in the basal plane and the two along c", "rows": ["Zn -5.6 -0.737", "Zn -4.5 -0.744", "Zn -2.2 -0.725", "Zn -1.1 -0.647", "Zn 1.1 0.647", "Zn 2.2 0.725", "Zn 4.5 0.745", "Zn 5.6 0.736", "Zn 7.8 0.739"]}, "bonds_and_charges": {"about": "An ion's neighbours are the counter-ions within 1.27 times the mean of its three shortest bonds.", "in_a_domain": {"Zn": {"ions_by_number_of_neighbours": {"4": 2}, "shortest_mean_longest_bond_Å": [2.337, 2.348, 2.352], "least_and_most_Bader_charge": [0.98, 0.98]}, "S": {"least_and_most_Bader_charge": [-0.98, -0.98]}}, "within_2.9_Å_of_the_wall": {"Zn": {"ions_by_number_of_neighbours": {"4": 4}, "shortest_mean_longest_bond_Å": [2.332, 2.347, 2.384], "least_and_most_Bader_charge": [0.98, 0.98]}, "S": {"least_and_most_Bader_charge": [-0.99, -0.97]}}, "the_same_at_the_top_of_the_step": {"Zn": {"ions_by_number_of_neighbours": {"3": 1, "4": 2}, "shortest_mean_longest_bond_Å": [2.298, 2.332, 2.41], "least_and_most_Bader_charge": [0.98, 0.99]}, "S": {"least_and_most_Bader_charge": [-1.03, -0.97]}}}, "step": {"wall's_area_in_the_cell_Å2": 23.8, "images'_energies_meV": [0, 90, 263, 322, 227, 322, 261, 89, 0], "share_of_the_step's_dipole_by_formal_charges": [0.0, 0.08, 0.2, 0.3, 0.5, 0.7, 0.8, 0.92, 1.0], "furthest_move": "Zn, by 0.99 Å", "order": "The cell's 2 moving rows go one after another.", "field_that_would_tilt_every_image_below_the_start_to_first_order_MV_per_cm": 22.0}}, "in_r²SCAN": {"lattice_Å": {"a": 3.883, "c": 6.175}, "tensile_stress_GPa": {"a": 3.0, "c": 0.0}, "change_of_polarisation_as_the_wall_passes_by_Berry_phases_µC_per_cm2": 121.1}, "in_PBEsol": {"lattice_Å": {"a": 3.858, "c": 6.133}, "tensile_stress_GPa": {"a": 3.0, "c": 0.0}, "change_of_polarisation_as_the_wall_passes_by_Berry_phases_µC_per_cm2": 122.8}, "band_edges": {"about": "On the k-mesh, with the potentials lined up in the middles of the domains.", "r²SCAN+rVV10": {"gap_of_a_single_domain_eV": 2.668, "gap_of_the_cell_with_walls_eV": 2.653, "shifts_of_its_valence_and_conduction_edges_eV": [0.03, 0.01]}, "HSE06": {"gap_of_a_single_domain_eV": 3.215, "gap_of_the_cell_with_walls_eV": 3.198, "shifts_of_its_valence_and_conduction_edges_eV": [0.03, 0.01]}}, "structure_in_r²SCAN+rVV10": {"about": "The atoms within 5.5 Å of the plane where the domains were joined, in Å.", "cell": [[6.152, 0.0, 0.0], [0.0, 3.867, 0.0], [0.0, 1.934, 30.301]], "atoms": ["Zn 2.627 0.000 -4.514", "S 0.293 0.000 -4.483", "Zn -0.435 0.000 -2.237", "S 3.380 0.000 -2.283", "Zn 2.632 1.934 -1.215", "S 0.273 1.934 -1.135", "Zn 0.576 1.934 1.230", "S 2.935 1.934 1.151", "Zn 3.643 3.867 2.253", "S -0.172 3.867 2.297", "Zn 0.581 3.867 4.528", "S 2.915 3.867 4.500"]}, "run_times": ["r²SCAN+rVV10 relaxation of the unit cell in our DFT code, with starts or steps proposed by the learned potential PET-MAD, and its Berry phases, 2 runs (4 atoms): 22 to 38 s each on 8 vCPUs (AMD EPYC).", "r²SCAN+rVV10 relaxations and elastic bands of a clean wall in our DFT code, with starts or steps proposed by the learned potential PET-MAD (36 atoms): 164 s on 16 vCPUs (AMD EPYC).", "r²SCAN+rVV10 single points in our DFT code, with a search for lower electronic states (36 atoms): 44 s on 16 vCPUs (Intel Xeon).", "LDA relaxation of the unit cell in our DFT code, with starts or steps proposed by the learned potential PET-MAD, and its Berry phases, 2 runs (4 atoms): 22 to 25 s each on 8 vCPUs (AMD EPYC).", "LDA single points in our DFT code, with a search for lower electronic states (36 atoms): 21 s on 16 vCPUs (AMD EPYC).", "HSE06 relaxation of the unit cell in our DFT code, with starts or steps proposed by the learned potential PET-MAD, 2 runs (4 atoms): 25 to 27 s each on 8 vCPUs (AMD EPYC).", "HSE06 single points in our DFT code, with a search for lower electronic states (36 atoms): 15 s on one H200.", "r²SCAN relaxation of the unit cell in our DFT code, with starts or steps proposed by the learned potential PET-MAD, and its Berry phases, 2 runs (4 atoms): 19 to 24 s each on 8 vCPUs (AMD EPYC).", "r²SCAN relaxations and elastic bands of a clean wall in our DFT code, with starts or steps proposed by the learned potential PET-MAD (36 atoms): 139 s on 16 vCPUs (AMD EPYC).", "r²SCAN single points in our DFT code, with a search for lower electronic states (36 atoms): 19 s on 16 vCPUs (AMD EPYC).", "PBEsol relaxation of the unit cell in our DFT code, with starts or steps proposed by the learned potential PET-MAD, and its Berry phases, 2 runs (4 atoms): 19 to 27 s each on 8 vCPUs (AMD EPYC).", "PBEsol relaxations and elastic bands of a clean wall in our DFT code, with starts or steps proposed by the learned potential PET-MAD (36 atoms): 153 s on 16 vCPUs (AMD EPYC).", "PBEsol single points in our DFT code, with a search for lower electronic states (36 atoms): 16 s on 16 vCPUs (AMD EPYC)."]}